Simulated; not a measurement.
{"formula": "La3CuGeSe7", "space_group": "P6_3", "property": "point defect", "of": {"defect": "N on Se's site", "site": ["Se", "6c", 0.1006, 0.5797, 0.2644]}, "method": {"name": "HSE06 supercell at one k-point, with the atoms held where r²SCAN+rVV10 left them after a search in PBEsol, and corrected for its size", "program": "VASP 6.6.1, with our DFT code for the band gap and the permittivities, and pydefect 0.10.1 for the correction", "known_error": "Only two deep acceptors' levels were checked, which were 0.06 and 0.13 eV deeper than measured; it binds localised holes less deeply than our study in r²SCAN, by up to 2 eV in the widest gaps."}, "notes": ["Only the nearest neighbours are listed, so longer bonds may be left out.", "The remaining notes are on the crystal's structure and ground state.", "r²SCAN+rVV10 puts Cu's and Ag's filled d levels too high, so such a compound's gap is typically 0.6 to 1.1 eV too narrow, and can close."], "caution": "Some of these results are doubtful; see the notes after them.", "values": {"host_band_gap_eV": 2.15, "stable_charges": [1, -1], "transition_levels": [{"charges": "+1/-1", "above_valence_band_eV": 0.47, "below_conduction_band_eV": 1.68}]}, "structure": {"cell": {"a": 10.718, "c": 6.154}, "sites": [["La", "6c", 0.1306, 0.3562, 0], ["Cu", "2a", 0, 0, 0.0274], ["Ge", "2b", "1/3", "2/3", 0.4147], ["Se", "2b", "1/3", "2/3", 0.7924], ["Se", "6c", 0.0926, 0.2524, 0.5165], ["Se", "6c", 0.1006, 0.5797, 0.2644]], "relaxed_in": "r²SCAN+rVV10", "starting_structure": "a measured one from the Crystallography Open Database"}, "ground_state": {"method": "r²SCAN+rVV10", "program": "our DFT code", "energy_above_hull_meV_per_atom": 0, "magnetic_order": "none"}, "notes_on_the_results": {"notes": ["Charges from +1 to −1 were calculated, in a supercell of 48 atoms whose images lie 10.7 Å apart. There, at one mean-value k-point, away from Γ, VASP relaxed twelve defect structures with PBEsol, and then, with r²SCAN+rVV10, the best at each charge that the defect held. A relaxation stops, often at its first step in the second functional, once it is predicted to gain under 4 meV more in the first or 8 meV in the second, and that gain is counted. One that runs out of steps may have up to 50 meV left. The size correction (after Kumagai and Oba) uses a static permittivity of 15.0 to 16.9 by axis. Of three sites it is on the one that is lowest at a charge of −1, by 0.16 and 0.55 eV in PBEsol. Its other charges were started only there, and on another site its levels may differ.", "VASP then ran HSE06 on three of the defect's structures and on the perfect cell, with the atoms held. Those are the states that were stable in r²SCAN or might become so, and the hybrid hasn't tested any other charge. The valence-band top is the perfect cell's highest level, moved by r²SCAN's step from its k-point to the true top, and the gap of 2.1 eV is HSE06's by our DFT code.", "As the Fermi level rises through the gap, the defect's charge goes from +1 to −1. (+1/−1) lies 0.47 eV above the valence-band top and 1.68 eV below the conduction-band bottom. It takes more than one electron at once (negative U), and there the charge 0 lies 0.16 eV higher.", "Counting from the valence-band top, the study from r²SCAN+rVV10's energies, in the same gap, has (+1/0) unsettled at 0.19 eV; (0/−1) at 0.41 eV. That study's energy at a charge of 0 isn't plain r²SCAN's, whose self-interaction tends to spread a carrier. The trapped hole's energy is taken from its orbital, as calculated in the same structure without that carrier.", "At a charge of −1, it has 1 Ge at 1.82 Å and 2 La at 2.40 to 2.45 Å, where Se had 1 Ge at 2.37 Å and 3 La at 3.04 to 3.23 Å (of which 1 La is now 3.89 Å away), and lies 0.7 Å off the site. At a charge of +1, it has 1 Ge at 1.93 Å, 1 Se at 1.97 Å and 2 La at 2.61 to 2.65 Å, where Se had 1 Ge at 2.37 Å and 3 La at 3.04 to 3.23 Å (of which 1 La is now 4.56 Å away), and lies 1.5 Å off the site.", "With self-interaction taken out, the study in r²SCAN traps a hole 0.41 eV from the valence-band top, at a charge of 0. Methods can differ by half an eV or more on such a carrier, even on one structure.", "Much of the conduction-band bottom lies on La, whose 4f levels r²SCAN+rVV10 misplaces, so the defect's levels are less sure than usual."]}, "run_times": {"this_property": ["Our DFT code, r²SCAN single point (24 atoms, 36 k-points): 44 s on 4 vCPUs (AMD EPYC).", "Our DFT code, r²SCAN single point (24 atoms, 96 k-points): 24 s on 16 vCPUs (AMD EPYC).", "Our DFT code, r²SCAN single point with band energies, 2 runs (24 atoms, 36 k-points): 26 s (bands at 18 k-points) and 40 s (bands at 38 k-points) on 16 vCPUs (AMD EPYC).", "Our DFT code, HSE06 single point with band energies (24 atoms, 36 k-points, bands at 4 k-points): 9.7 min on 32 vCPUs (AMD EPYC).", "Our DFT code, r²SCAN single point with band energies (24 atoms, 45 k-points, bands at 4 k-points): 46 s on 4 vCPUs (AMD EPYC).", "Our DFT code, r²SCAN DFPT Γ-point phonons, permittivity and Born charges with their ground state (24 atoms, 45 k-points, further k-points of its own for the field's response): 3.2 min on 16 vCPUs (AMD EPYC).", "pydefect, finite-size charge corrections, 19 runs: 2 to 3 s each on 4 vCPUs, summing to 44 s.", "Its runs, timed or not, include those on the perfect crystal, and the semilocal search for the defect's structures."]}}